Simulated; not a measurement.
{"material": "amorphous Si₄₀Y₃₂Al₂₈ oxynitride with 13% N", "nominal_atomic_percent": {"Al": 10.78, "N": 7.99, "O": 53.49, "Si": 15.41, "Y": 12.33}, "how_its_cells_were_made": "The learned potential PET-MAD-S 1.6 cooled 6 melts of about 100 atoms (starting temperature 3800 to 4300 K) at 83 to 94 K/ps, with its pressure corrected to DFT's, to 45% of their starting temperature, and then to 300 K in a few ps. VASP, in r²SCAN+rVV10 without spin, then relaxed each glass's atoms and volume at 0 K. Springs kept the hot anions from pairing. So fast a quench leaves more disorder than a real glass has, and the composition may really crystallise or unmix.", "cell": "Number 3 of 6. One cell's values scatter about the glass's.", "atoms_in_the_cell": {"Al": 12, "N": 8, "O": 54, "Si": 15, "Y": 12}, "structure": {"method": "A learned potential's quench, last relaxed in r²SCAN+rVV10 by our DFT code.", "cubic_cell_side_angstrom": 10.915, "positions_angstrom": {"Al": [[0.36, 7.47, 3.6], [7.68, 4.57, 5.47], [6.02, 2.98, 1.91], [0.28, 9.04, 8.18], [1.72, 6.93, 6.21], [2.4, 0.11, 6.88], [4.13, 6.44, 10.37], [1.09, 2.46, 2.44], [10.43, 3.19, 5.3], [8.8, 6.53, 2.93], [10.65, 2.61, 10.39], [9.87, 6.44, 6.53]], "N": [[9.09, 5.88, 8.29], [5.06, 2.74, 3.45], [7.7, 9.88, 10.89], [7.12, 2.85, 5.54], [2.59, 1.85, 7.6], [10.28, 3.32, 8.73], [9.42, 4.56, 6.16], [3.91, 10.09, 7.05]], "O": [[2.52, 5.67, 7.07], [2.03, 1.01, 5.27], [9.65, 9.73, 8.77], [7.59, 3.65, 8.02], [7.04, 8.85, 4.57], [2.0, 6.7, 2.94], [1.73, 8.79, 1.07], [6.19, 4.61, 1.43], [6.32, 0.54, 4.77], [7.14, 8.81, 8.5], [4.03, 10.73, 1.33], [4.15, 5.33, 3.73], [5.8, 1.77, 0.68], [2.13, 6.63, 10.15], [9.08, 7.75, 10.19], [5.31, 7.84, 6.29], [9.35, 7.97, 3.79], [3.5, 1.73, 10.33], [0.88, 9.17, 3.72], [1.02, 1.44, 9.81], [0.29, 6.63, 5.2], [5.19, 10.68, 10.02], [10.69, 5.68, 10.46], [7.71, 1.01, 7.64], [3.86, 8.26, 10.44], [9.61, 1.29, 10.81], [1.43, 0.73, 2.26], [5.87, 6.82, 10.86], [10.79, 2.62, 3.67], [8.1, 5.36, 10.78], [1.05, 3.56, 6.07], [7.39, 2.22, 2.85], [7.8, 5.55, 4.02], [9.31, 9.99, 5.53], [6.24, 5.4, 6.17], [3.53, 5.72, 1.08], [1.31, 9.16, 9.58], [0.54, 3.27, 0.93], [2.49, 3.81, 9.3], [4.8, 5.77, 8.85], [0.41, 7.38, 7.51], [6.42, 10.2, 2.45], [0.8, 10.38, 7.21], [8.48, 7.48, 6.18], [2.79, 8.08, 5.5], [3.47, 3.35, 5.45], [4.58, 9.57, 4.42], [5.43, 2.21, 7.66], [9.76, 10.77, 2.29], [10.03, 1.64, 5.94], [2.44, 3.55, 2.9], [10.45, 6.26, 2.43], [4.55, 7.65, 2.65], [7.44, 6.95, 1.91]], "Si": [[2.38, 2.17, 9.25], [6.96, 2.38, 7.17], [4.58, 0.81, 0.17], [8.62, 8.67, 5.07], [2.19, 2.45, 6.06], [6.88, 5.89, 0.8], [8.34, 9.11, 9.61], [9.25, 6.18, 9.96], [3.55, 6.4, 2.56], [6.46, 2.09, 4.23], [6.09, 10.07, 3.99], [3.75, 3.68, 3.84], [4.11, 8.89, 5.95], [9.13, 4.21, 7.89], [2.24, 8.26, 10.53]], "Y": [[8.03, 0.62, 1.3], [5.92, 6.75, 4.39], [5.76, 9.02, 0.67], [10.71, 0.22, 4.24], [0.21, 10.65, 0.67], [4.18, 4.18, 7.56], [6.57, 6.78, 7.87], [2.75, 9.76, 2.83], [9.95, 0.94, 7.89], [5.83, 10.72, 8.04], [1.02, 5.22, 8.61], [1.15, 5.4, 1.19]]}}, "density": {"method": "The volume that VASP's r²SCAN+rVV10 gave after the learned potential's quench.", "known_error": "It was 4% from the measured density (root mean square) in 45 oxide glasses and dense films.", "g_per_cm3": 3.56}, "thermal_conductivity": {"method": "Calculated by the harmonic theory of Allen and Feldman, in r²SCAN+rVV10 without spin, by our plane-wave PAW DFT code. That relaxed the cell's atoms again at its volume, to 0.003 eV/Å, and found its force constants by perturbation theory, at 500 eV and Γ. They were interpolated to 4×4×4 wavevectors, with the long-ranged forces of the Born charges. A mode's diffusivity sums its couplings to the others by the heat flux, and we gave that sum's delta function a Gaussian's standard deviation of 1.3 meV, which is four spacings of the lower half of the modes. The modes have Bose–Einstein statistics, and the structure is frozen at every temperature. Anharmonicity, the long free paths of sound waves, any electrons' heat and a film's interfaces are left out.", "known_error": "It usually reads low, and it failed its check on films. For about 55 bulk oxide glasses at room temperature, it gave a median 0.8 of the measured value, and 0.65 to 1.1 for eight in ten. About a quarter of those were measured as diffusivities, which we multiplied by our own heat capacities. For 19 oxide and nitride films the median was 0.8 too, but that range was 0.5 to 1.6, and it predicted the changes between one laboratory's films no better than assuming none. In–Zn and In–Ga–Zn oxides read 0.45 to 0.75, and no oxide of Hf or Zr could be checked. Other temperatures are nearly unchecked, and the cold values can be much lower still, as Si₃N₄'s was at 100 K.", "at_300_k_w_per_m_k": 0.913, "along_x_y_and_z_at_300_k_w_per_m_k": [1.0, 0.876, 0.862], "by_temperature_w_per_m_k": {"100 K": 0.444, "150 K": 0.627, "200 K": 0.755, "250 K": 0.846, "300 K": 0.913, "400 K": 0.999, "500 K": 1.05, "600 K": 1.08}}, "dielectric_response": {"method": "Perturbation theory in r²SCAN+rVV10 by our DFT code, on a shifted 2×2×2 mesh, with the ions' part from the harmonic modes at Γ. One soft mode can dominate that part in a cell.", "known_error": "These weren't themselves checked against measurements. In 356 oxide cells both constants were a median 2% above those of a method in VASP, whose static constant erred by about 25% against measured oxides. That one was 1.6 to 1.8 times too high for five of nine films with much La or Zr, and only 0.4 to 0.6 of the four highest measured constants, those of Nb₂O₅, SrTa₂O₆, LaLuO₃ and a bismuth borate.", "electronic_dielectric_constant": 3.1, "static_dielectric_constant": 10.2, "mean_born_charges_e": {"Al": 2.69, "N": -2.25, "O": -1.95, "Si": 3.16, "Y": 3.65}}, "run_times": ["r²SCAN+rVV10 relaxation, perturbation theory with a field and Allen–Feldman sums in our DFT code (101 atoms): 416 s on 16 vCPUs (AMD EPYC)."]}